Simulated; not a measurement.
{"material": "Pt₂Ga₃ on InAlAs₂(001)", "family": "metallic compounds on III–V and II–VI semiconductors", "design": {"semiconductor": "InAlAs2", "face": "(001)", "contact": "Pt2Ga3"}, "name": "Pt₂Ga₃ on InAlAs₂(001)", "semiconductor": "InAlAs2", "semiconductor_face": "(001)", "contact": "Pt2Ga3", "contact_structure": "relaxed from COD 7221119", "contact_space_group": "P-3m1", "spin": "none, so any magnetic order is left out", "terminating_element": null, "segregated_element": null, "method": "Periodic cells of alternating semiconductor and contact, each with two interfaces and its own orientation of the contact, which takes the strain. The learned potential PET-MAD chose each cell's endings and arrangement. Our DFT code then relaxed all but the semiconductor's middle in r²SCAN (PAW, 480 eV). A barrier joins r²SCAN's Fermi level to the bulk's HSE06 band edges through the electrostatic potential in that middle, with spin–orbit coupling in the valence edge. It and the interface energy are means of the cell's two interfaces. The interface energy is against the bulk semiconductor and the strained contact, whose strain energy is the learned potential's, at the chemical potentials given, which are in the middle of any range that is left free, and against the pure element for any added atoms. That with no reservoir has each cell at the potentials that favour it least, of those that the two crystals allow with the difference between the two mixed elements held as given. A relaxation has settled once its forces are under 0.12 eV/Å and the next step promises under 0.03 eV, or once they are under 0.35 eV/Å and two steps have gained under 0.03 eV.", "check_against_measurements": {"summary": "This method failed its comparison with measurements on such contacts. Against 47 published barriers of cleanly laid contacts on III–V crystals, nearly all pure metals and two on an antimony-covered face, it was 0.30 eV off (root mean square), and 0.19 eV too low on average. The difference between two contacts on one crystal was 0.22 eV off, which is worse than the 0.17 eV of predicting none, though the difference between two semiconductors under one metal did beat that. These compounds, the ordered alloys and interface energies are unchecked. So these values are this method's, and aren't known to be a real contact's.", "properties": {}}, "notes": ["arsenic's chemical potential is against its layers as r²SCAN relaxed them, which lie much further apart than in grey arsenic", "every interface is clean and at 0 K; the search lets the outer 3 to 4 Å of each crystal mix, which for a reactive metal can take up most or all of the contact, as that may be only 11 Å thick", "the search is short and can miss the lowest arrangement, and the barriers have no image lowering or band bending", "the k-mesh is shifted to leave out the zone's centre, so states at a band's very edge aren't sampled; a negative barrier means that the Fermi level lies in the band, and its size is rough", "VASP supplied the band edges' small steps from the k-mesh to the true extrema, and the spin–orbit shift", "the two mixed elements' chemical potentials differ as the energies of formation of InAs and AlAs do, or as nearly as the contact allows", "InAlAs₂ is an ordered crystal, which stands for the alloy with equal parts"], "caution": "Some of these results are doubtful; see the notes after them.", "electron_barrier_eV": 0.6, "hole_barrier_eV": 0.76, "hse06_band_gap_eV": 1.36, "interface_energy_J_per_m2": 0.88, "interface_energy_with_no_reservoir_J_per_m2": 1.34, "values_are": "means over the cells", "cells_without_a_result": 0, "barrier_standard_error_eV": 0.08, "barrier_standard_error_is": "from the 0.14 eV by which such a contact's cells usually scatter", "chemical_potentials_against_the_elements_eV": {"In": -0.37, "Al": -0.85, "As": -0.37, "Pt": -0.8, "Ga": -0.54}, "cells": [{"contact_face": "(01-11)", "contact_strains_percent": [-2.2, -2.6], "area_angstrom2": 103.6, "formula": "Al30As54Ga56In30Pt41", "electron_barrier_eV": 0.6, "hole_barrier_eV": 0.76, "interface_energy_J_per_m2": 0.74, "rough_electron_barriers_at_the_semiconductors_upper_and_lower_faces_from_the_field_in_its_middle_eV": [0.67, 0.53], "k_mesh": [4, 2, 1], "largest_force_eV_per_angstrom": 0.065, "relaxation_settled": true, "thickest_mixed_layer_angstrom": 1.6, "contact_atoms": 97, "contact_atoms_over_3.6_angstrom_from_the_semiconductors": 66, "structure_from_the_learned_potential": {"lattice_angstrom": [[8.311, 0.0, 0.0], [0.0, 12.467, 0.0], [3.437, 2.39, 43.406]], "species": ["Pt", "Pt", "Pt", "Pt", "Ga", "Ga", "Ga", "Ga", "Ga", "Ga", "Ga", "Ga", "Pt", "Pt", "Pt", "Pt", "Ga", "Ga", "Ga", "Pt", "Pt", "Pt", "Ga", "Pt", "Al", "Al", "Al", "Al", "Al", "Al", "Pt", "As", "As", "As", "As", "As", "As", "In", "In", "In", "In", "In", "In", "As", "As", "As", "As", "As", "As", "Al", "Al", "Al", "Al", "Al", "Al", "As", "As", "As", "As", "As", "As", "In", "In", "In", "In", "In", "In", "As", "As", "As", "As", "As", "As", "Al", "Al", "Al", "Al", "Al", "Al", "As", "As", "As", "As", "As", "As", "In", "In", "In", "In", "In", "In", "As", "As", "As", "As", "As", "As", "Al", "Al", "Al", "Al", "Al", "Al", "As", "As", "As", "As", "As", "As", "In", "In", "In", "In", "In", "In", "As", "As", "As", "As", "As", "As", "Al", "Al", "Al", "Al", "Al", "Al", "As", "As", "As", "As", "As", "As", "In", "In", "In", "In", "In", "In", "Ga", "Ga", "Ga", "Ga", "Pt", "Pt", "Pt", "Pt", "Ga", "Ga", "Ga", "Ga", "Pt", "Pt", "Pt", "Pt", "Ga", "Ga", "Ga", "Ga", "Ga", "Ga", "Ga", "Ga", "Pt", "Pt", "Pt", "Pt", "Ga", "Ga", "Ga", "Ga", "Pt", "Pt", "Pt", "Pt", "Ga", "Ga", "Ga", "Ga", "Ga", "Ga", "Ga", "Ga", "Pt", "Pt", "Pt", "Pt", "Ga", "Ga", "Ga", "Ga", "Pt", "Pt", "Pt", "Pt", "Ga", "Ga", "Ga", "Ga", "Ga", "Ga", "Ga", "Ga", "Pt", "Pt", "Pt", "Pt", "Ga", "Ga", "Ga", "Ga"], "cartesian_positions_angstrom": [[4.649, 1.692, -17.541], [0.513, 1.687, -17.51], [6.71, 7.901, -17.412], [2.547, 7.907, -17.405], [4.63, 6.38, -16.997], [0.479, 6.371, -16.996], [6.655, 0.16, -16.985], [2.635, 0.165, -16.929], [4.683, 3.867, -15.949], [0.575, 3.844, -15.904], [6.696, 10.095, -15.882], [2.539, 10.109, -15.848], [6.725, 2.372, -15.532], [2.658, 2.371, -15.451], [4.617, 8.633, -15.325], [0.464, 8.633, -15.331], [2.572, 6.992, -15.004], [6.716, 7.034, -14.991], [0.515, 1.11, -14.902], [6.711, 12.125, -14.399], [0.478, 5.805, -14.317], [4.656, 5.794, -14.296], [4.598, 1.289, -14.262], [2.515, 12.136, -14.26], [4.612, 10.822, -14.206], [0.456, 10.762, -14.146], [6.832, 4.304, -13.953], [2.687, 4.242, -13.81], [4.475, 7.955, -12.942], [0.338, 7.96, -12.94], [6.371, 2.132, -12.689], [5.041, 4.262, -12.162], [1.004, 4.39, -12.03], [7.391, 12.374, -11.988], [1.67, 12.417, -11.89], [6.531, 8.306, -11.648], [2.38, 8.335, -11.639], [1.93, 2.262, -10.485], [6.165, 6.042, -10.278], [2.006, 6.121, -10.228], [6.472, 10.471, -10.165], [2.169, 10.466, -10.135], [6.221, 2.115, -10.106], [4.017, 2.112, -8.724], [4.301, 10.462, -8.642], [0.032, 2.099, -8.595], [4.105, 6.202, -8.627], [8.241, 6.186, -8.606], [0.134, 10.385, -8.485], [0.039, 0.03, -7.214], [8.292, 4.161, -7.221], [8.302, 8.254, -7.232], [4.175, 0.061, -7.285], [4.125, 4.152, -7.267], [4.167, 8.312, -7.302], [6.244, 0.02, -5.918], [6.202, 4.144, -5.908], [6.218, 8.31, -5.912], [2.122, 0.01, -5.902], [2.066, 4.149, -5.899], [2.095, 8.307, -5.926], [6.233, 10.389, -4.298], [6.233, 2.078, -4.298], [6.233, 6.233, -4.298], [2.078, 10.389, -4.298], [2.078, 2.078, -4.298], [2.078, 6.233, -4.298], [0.0, 10.389, -2.695], [0.0, 2.078, -2.695], [0.0, 6.233, -2.695], [4.156, 10.389, -2.695], [4.156, 2.078, -2.695], [4.156, 6.233, -2.695], [0.0, 0.0, -1.348], [8.311, 4.156, -1.348], [8.311, 8.311, -1.348], [4.156, 0.0, -1.348], [4.156, 4.156, -1.348], [4.156, 8.311, -1.348], [6.233, 0.0, 0.0], [6.233, 4.156, 0.0], [6.233, 8.311, 0.0], [2.078, 0.0, 0.0], [2.078, 4.156, 0.0], [2.078, 8.311, 0.0], [6.233, 10.389, 1.603], [6.233, 2.078, 1.603], [6.233, 6.233, 1.603], [2.078, 10.389, 1.603], [2.078, 2.078, 1.603], [2.078, 6.233, 1.603], [0.0, 10.389, 3.206], [0.0, 2.078, 3.206], [0.0, 6.233, 3.206], [4.156, 10.389, 3.206], [4.156, 2.078, 3.206], [4.156, 6.233, 3.206], [0.0, 0.0, 4.554], [8.311, 4.156, 4.554], [8.311, 8.311, 4.554], [4.156, 0.0, 4.554], [4.156, 4.156, 4.554], [4.156, 8.311, 4.554], [6.234, -0.007, 5.903], [6.229, 4.17, 5.92], [6.231, 8.285, 5.898], [2.08, -0.006, 5.902], [2.08, 4.167, 5.919], [2.077, 8.285, 5.897], [2.073, 10.364, 7.478], [6.24, 10.363, 7.479], [2.091, 2.076, 7.493], [6.23, 2.076, 7.492], [2.067, 6.239, 7.544], [6.212, 6.242, 7.547], [4.157, 10.345, 9.068], [0.003, 10.349, 9.079], [0.008, 2.067, 9.09], [4.164, 2.043, 9.123], [8.296, 6.259, 9.17], [4.136, 6.271, 9.191], [8.28, 12.432, 10.394], [4.126, 12.384, 10.428], [8.288, 4.133, 10.434], [4.133, 4.133, 10.442], [0.007, 8.35, 10.538], [4.142, 8.383, 10.561], [6.201, 12.332, 11.743], [2.031, 12.342, 11.744], [2.059, 4.131, 11.828], [6.219, 4.124, 11.829], [6.24, 8.413, 11.94], [2.069, 8.45, 11.965], [7.018, 6.216, 13.202], [2.831, 6.234, 13.201], [6.129, 1.947, 13.285], [1.962, 1.957, 13.287], [6.768, 10.53, 13.644], [1.356, 10.587, 13.666], [8.145, 2.09, 15.18], [3.989, 2.085, 15.189], [5.898, 8.006, 15.304], [1.767, 8.014, 15.347], [3.858, 6.599, 15.604], [8.017, 6.61, 15.611], [1.9, 0.55, 15.657], [6.024, 0.559, 15.667], [1.793, 5.185, 16.046], [5.953, 5.191, 16.051], [3.957, 11.653, 15.947], [8.111, 11.775, 16.15], [6.001, 10.217, 16.379], [1.891, 10.223, 16.446], [3.897, 3.962, 16.819], [8.055, 3.962, 16.82], [8.05, 8.727, 17.02], [3.919, 8.711, 17.029], [5.989, 2.489, 17.212], [1.837, 2.485, 17.211], [8.079, 6.214, 18.231], [3.921, 6.207, 18.233], [5.993, 12.4, 18.229], [1.883, 12.399, 18.233], [6.004, 4.695, 18.795], [8.089, 10.9, 18.581], [1.847, 4.694, 18.799], [3.941, 10.899, 18.582], [8.081, 3.281, 19.277], [1.854, 9.499, 19.064], [3.924, 3.283, 19.28], [6.005, 9.507, 19.061], [3.93, 8.191, 19.75], [6.003, 1.864, 19.826], [8.08, 8.202, 19.747], [1.846, 1.861, 19.825], [6.004, 6.684, 20.217], [8.079, 0.365, 20.191], [1.845, 6.684, 20.219], [3.929, 0.368, 20.198], [6.001, 4.155, 21.359], [8.081, 10.384, 21.3], [1.848, 4.155, 21.363], [3.93, 10.386, 21.294], [8.079, 2.63, 21.784], [1.854, 8.895, 21.727], [3.923, 2.629, 21.789], [6.002, 8.895, 21.732], [1.845, 1.277, 22.37], [3.927, 7.484, 22.279], [5.999, 1.28, 22.381], [8.084, 7.492, 22.27], [6.008, 6.12, 22.869], [8.075, 12.326, 22.862], [1.851, 6.118, 22.877], [3.925, 12.328, 22.861], [8.082, 4.59, 23.312], [1.846, 10.832, 23.278], [3.934, 4.586, 23.312], [5.998, 10.836, 23.282], [8.074, 2.072, 24.442], [1.853, 8.366, 24.402], [3.925, 2.067, 24.484], [5.999, 8.376, 24.399], [1.843, 0.568, 24.874], [3.937, 6.859, 24.82], [6.0, 0.582, 24.901], [8.079, 6.879, 24.803], [3.917, 11.634, 25.405], [6.015, 5.488, 25.441], [8.068, 11.624, 25.404], [1.858, 5.493, 25.427]]}, "structure_relaxed_in_r2scan": {"lattice_angstrom": [[8.311, 0.0, 0.0], [0.0, 12.467, 0.0], [3.44, 2.417, 43.41]], "species": ["Pt", "Pt", "Pt", "Pt", "Ga", "Ga", "Ga", "Ga", "Ga", "Ga", "Ga", "Ga", "Pt", "Pt", "Pt", "Pt", "Ga", "Ga", "Ga", "Pt", "Pt", "Pt", "Ga", "Pt", "Al", "Al", "Al", "Al", "Al", "Al", "Pt", "As", "As", "As", "As", "As", "As", "In", "In", "In", "In", "In", "In", "As", "As", "As", "As", "As", "As", "Al", "Al", "Al", "Al", "Al", "Al", "As", "As", "As", "As", "As", "As", "In", "In", "In", "In", "In", "In", "As", "As", "As", "As", "As", "As", "Al", "Al", "Al", "Al", "Al", "Al", "As", "As", "As", "As", "As", "As", "In", "In", "In", "In", "In", "In", "As", "As", "As", "As", "As", "As", "Al", "Al", "Al", "Al", "Al", "Al", "As", "As", "As", "As", "As", "As", "In", "In", "In", "In", "In", "In", "As", "As", "As", "As", "As", "As", "Al", "Al", "Al", "Al", "Al", "Al", "As", "As", "As", "As", "As", "As", "In", "In", "In", "In", "In", "In", "Ga", "Ga", "Ga", "Ga", "Pt", "Pt", "Pt", "Pt", "Ga", "Ga", "Ga", "Ga", "Pt", "Pt", "Pt", "Pt", "Ga", "Ga", "Ga", "Ga", "Ga", "Ga", "Ga", "Ga", "Pt", "Pt", "Pt", "Pt", "Ga", "Ga", "Ga", "Ga", "Pt", "Pt", "Pt", "Pt", "Ga", "Ga", "Ga", "Ga", "Ga", "Ga", "Ga", "Ga", "Pt", "Pt", "Pt", "Pt", "Ga", "Ga", "Ga", "Ga", "Pt", "Pt", "Pt", "Pt", "Ga", "Ga", "Ga", "Ga", "Ga", "Ga", "Ga", "Ga", "Pt", "Pt", "Pt", "Pt", "Ga", "Ga", "Ga", "Ga"], "cartesian_positions_angstrom": [[4.646, 1.664, -17.57], [0.501, 1.656, -17.534], [6.717, 7.864, -17.381], [2.549, 7.88, -17.359], [4.627, 6.352, -16.953], [0.474, 6.342, -16.967], [6.648, 0.146, -17.004], [2.637, 0.162, -16.949], [4.672, 3.845, -15.958], [0.554, 3.821, -15.908], [6.687, 10.062, -15.895], [2.56, 10.091, -15.852], [6.722, 2.364, -15.529], [2.639, 2.377, -15.469], [4.62, 8.619, -15.31], [0.483, 8.637, -15.325], [2.557, 6.99, -14.967], [6.703, 7.049, -14.964], [0.511, 1.07, -14.953], [6.698, 12.105, -14.419], [0.443, 5.785, -14.294], [4.642, 5.778, -14.255], [4.597, 1.254, -14.3], [2.515, 12.118, -14.264], [4.608, 10.831, -14.24], [0.45, 10.788, -14.215], [6.776, 4.299, -14.001], [2.65, 4.255, -13.885], [4.471, 7.957, -12.944], [0.327, 7.953, -12.956], [6.349, 2.129, -12.655], [5.035, 4.261, -12.113], [1.069, 4.395, -11.992], [7.378, 12.351, -12.002], [1.654, 12.429, -11.903], [6.528, 8.304, -11.637], [2.365, 8.35, -11.642], [1.924, 2.243, -10.508], [6.192, 6.026, -10.288], [2.029, 6.142, -10.227], [6.468, 10.482, -10.169], [2.144, 10.481, -10.143], [6.23, 2.096, -10.073], [4.004, 2.122, -8.715], [4.288, 10.478, -8.653], [0.056, 2.092, -8.583], [4.129, 6.214, -8.629], [8.257, 6.195, -8.603], [0.122, 10.388, -8.48], [0.038, 0.024, -7.208], [8.302, 4.165, -7.225], [8.301, 8.26, -7.233], [4.168, 0.064, -7.286], [4.131, 4.165, -7.268], [4.168, 8.324, -7.313], [6.239, 0.021, -5.909], [6.208, 4.146, -5.903], [6.216, 8.313, -5.906], [2.12, 0.008, -5.89], [2.071, 4.154, -5.89], [2.098, 8.309, -5.919], [6.233, 10.389, -4.298], [6.233, 2.078, -4.298], [6.233, 6.233, -4.298], [2.078, 10.389, -4.298], [2.078, 2.078, -4.298], [2.078, 6.233, -4.298], [0.0, 10.389, -2.695], [0.0, 2.078, -2.695], [0.0, 6.233, -2.695], [4.156, 10.389, -2.695], [4.156, 2.078, -2.695], [4.156, 6.233, -2.695], [0.0, 0.0, -1.348], [8.311, 4.156, -1.348], [8.311, 8.311, -1.348], [4.156, 0.0, -1.348], [4.156, 4.156, -1.348], [4.156, 8.311, -1.348], [6.233, 0.0, 0.0], [6.233, 4.156, 0.0], [6.233, 8.311, 0.0], [2.078, 0.0, 0.0], [2.078, 4.156, 0.0], [2.078, 8.311, 0.0], [6.233, 10.389, 1.603], [6.233, 2.078, 1.603], [6.233, 6.233, 1.603], [2.078, 10.389, 1.603], [2.078, 2.078, 1.603], [2.078, 6.233, 1.603], [0.0, 10.389, 3.206], [0.0, 2.078, 3.206], [0.0, 6.233, 3.206], [4.156, 10.389, 3.206], [4.156, 2.078, 3.206], [4.156, 6.233, 3.206], [0.0, 0.0, 4.554], [8.311, 4.156, 4.554], [8.311, 8.311, 4.554], [4.156, 0.0, 4.554], [4.156, 4.156, 4.554], [4.156, 8.311, 4.554], [6.233, -0.001, 5.899], [6.229, 4.17, 5.918], [6.231, 8.287, 5.895], [2.079, -0.002, 5.898], [2.079, 4.168, 5.916], [2.076, 8.287, 5.895], [2.068, 10.368, 7.477], [6.237, 10.368, 7.478], [2.086, 2.077, 7.501], [6.226, 2.078, 7.501], [2.07, 6.239, 7.546], [6.213, 6.242, 7.55], [4.152, 10.356, 9.047], [-0.003, 10.361, 9.062], [0.002, 2.07, 9.089], [4.156, 2.051, 9.118], [8.296, 6.257, 9.159], [4.136, 6.269, 9.181], [8.284, 12.434, 10.401], [4.13, 12.391, 10.421], [8.284, 4.134, 10.444], [4.128, 4.135, 10.454], [-0.007, 8.357, 10.519], [4.134, 8.39, 10.538], [6.202, 12.333, 11.732], [2.045, 12.346, 11.736], [2.051, 4.151, 11.835], [6.215, 4.138, 11.832], [6.224, 8.418, 11.901], [2.06, 8.462, 11.921], [7.017, 6.248, 13.2], [2.809, 6.276, 13.211], [6.115, 1.95, 13.281], [1.969, 1.965, 13.282], [6.805, 10.499, 13.618], [1.375, 10.557, 13.646], [8.141, 2.026, 15.225], [3.99, 2.033, 15.218], [5.915, 7.993, 15.36], [1.787, 8.0, 15.435], [3.872, 6.609, 15.617], [8.031, 6.628, 15.618], [1.901, 0.555, 15.659], [6.025, 0.561, 15.677], [1.801, 5.181, 16.076], [5.96, 5.183, 16.075], [3.958, 11.623, 15.893], [8.115, 11.763, 16.144], [6.012, 10.211, 16.369], [1.899, 10.216, 16.456], [3.895, 3.944, 16.804], [8.053, 3.949, 16.801], [8.052, 8.743, 17.047], [3.942, 8.733, 17.048], [5.99, 2.505, 17.227], [1.831, 2.5, 17.225], [8.082, 6.215, 18.24], [3.932, 6.206, 18.245], [5.986, 12.404, 18.208], [1.89, 12.404, 18.209], [6.014, 4.716, 18.804], [8.089, 10.907, 18.58], [1.85, 4.718, 18.804], [3.944, 10.905, 18.584], [8.087, 3.299, 19.269], [1.857, 9.506, 19.084], [3.929, 3.313, 19.275], [6.006, 9.526, 19.101], [3.931, 8.187, 19.779], [6.004, 1.865, 19.822], [8.079, 8.203, 19.779], [1.852, 1.858, 19.822], [6.007, 6.702, 20.242], [8.079, 0.388, 20.167], [1.844, 6.702, 20.242], [3.933, 0.388, 20.186], [6.001, 4.151, 21.335], [8.078, 10.362, 21.285], [1.844, 4.153, 21.337], [3.93, 10.364, 21.275], [8.078, 2.638, 21.783], [1.854, 8.894, 21.78], [3.924, 2.643, 21.783], [5.999, 8.892, 21.799], [1.849, 1.282, 22.368], [3.927, 7.479, 22.302], [5.997, 1.282, 22.378], [8.087, 7.485, 22.291], [6.014, 6.084, 22.879], [8.071, 12.32, 22.808], [1.851, 6.083, 22.894], [3.928, 12.316, 22.818], [8.084, 4.598, 23.313], [1.845, 10.848, 23.304], [3.936, 4.595, 23.319], [5.998, 10.855, 23.313], [8.077, 2.059, 24.425], [1.853, 8.355, 24.414], [3.926, 2.057, 24.464], [6.002, 8.374, 24.422], [1.846, 0.557, 24.866], [3.942, 6.877, 24.823], [6.004, 0.579, 24.91], [8.074, 6.898, 24.81], [3.923, 11.613, 25.376], [6.011, 5.488, 25.451], [8.075, 11.592, 25.364], [1.858, 5.486, 25.436]]}}, {"contact_face": "(01-11)", "contact_strains_percent": [3.1, 2.6], "area_angstrom2": 86.3, "formula": "Al20As35Ga39In21Pt30", "electron_barrier_eV": 0.61, "hole_barrier_eV": 0.75, "interface_energy_J_per_m2": 0.76, "rough_electron_barriers_at_the_semiconductors_upper_and_lower_faces_from_the_field_in_its_middle_eV": [0.54, 0.68], "k_mesh": [4, 4, 1], "largest_force_eV_per_angstrom": 0.065, "relaxation_settled": true, "thickest_mixed_layer_angstrom": 0.2, "contact_atoms": 69, "contact_atoms_over_3.6_angstrom_from_the_semiconductors": 45, "structure_from_the_learned_potential": {"lattice_angstrom": [[4.156, 8.311, 0.0], [-8.311, 4.156, 0.0], [-0.063, 1.275, 35.715]], "species": ["Pt", "Pt", "Pt", "Ga", "Ga", "Ga", "Ga", "Ga", "Ga", "Pt", "Pt", "Pt", "Ga", "Ga", "Ga", "Pt", "Pt", "Pt", "In", "In", "In", "In", "In", "In", "As", "As", "As", "As", "As", "Al", "Al", "Al", "Al", "Al", "As", "As", "As", "As", "As", "In", "In", "In", "In", "In", "As", "As", "As", "As", "As", "Al", "Al", "Al", "Al", "Al", "As", "As", "As", "As", "As", "In", "In", "In", "In", "In", "As", "As", "As", "As", "As", "Al", "Al", "Al", "Al", "Al", "As", "As", "As", "As", "As", "In", "In", "In", "In", "In", "As", "As", "As", "As", "As", "Al", "Al", "Al", "Al", "Pt", "Al", "Pt", "Pt", "Ga", "Ga", "Pt", "Ga", "Pt", "Pt", "Ga", "Ga", "Ga", "Ga", "Ga", "Ga", "Pt", "Pt", "Pt", "Ga", "Ga", "Ga", "Pt", "Pt", "Pt", "Ga", "Ga", "Ga", "Ga", "Ga", "Ga", "Pt", "Pt", "Pt", "Ga", "Ga", "Ga", "Pt", "Pt", "Pt", "Ga", "Ga", "Ga", "Ga", "Ga", "Ga", "Pt", "Pt", "Pt", "Ga", "Ga", "Ga"], "cartesian_positions_angstrom": [[-0.198, 9.492, -14.676], [-4.301, 8.159, -14.584], [-0.26, 2.618, -14.552], [-2.735, 3.318, -14.344], [-2.721, 10.226, -14.45], [1.449, 4.912, -14.047], [-3.508, 6.17, -12.993], [0.361, 0.669, -12.96], [0.333, 7.38, -12.628], [-6.281, 6.934, -12.694], [-2.219, 1.164, -12.539], [-2.086, 8.25, -12.26], [-0.45, 10.414, -12.333], [-0.464, 3.769, -12.247], [-4.629, 9.045, -12.178], [-2.947, 11.009, -12.04], [-2.882, 4.011, -11.861], [1.288, 5.36, -11.367], [-5.432, 4.706, -11.342], [2.902, 7.466, -10.889], [-2.082, 6.231, -10.383], [-2.099, 2.159, -10.023], [-6.332, 7.23, -9.974], [-2.105, 9.678, -9.844], [0.153, 6.094, -8.967], [-4.169, 6.319, -8.655], [-4.284, 10.453, -8.589], [0.022, 2.093, -8.526], [0.006, 10.326, -8.45], [-4.19, 4.213, -7.255], [-4.206, 8.345, -7.209], [0.076, -0.007, -7.206], [-0.036, 4.222, -7.302], [0.089, 8.142, -7.335], [-6.202, 4.165, -5.865], [-6.289, 8.319, -5.893], [2.113, 8.287, -5.91], [-2.098, 4.183, -5.928], [-2.038, 8.289, -5.958], [-2.078, 10.389, -4.298], [-6.233, 6.233, -4.298], [2.078, 6.233, -4.298], [-2.078, 2.078, -4.298], [-2.078, 6.233, -4.298], [-4.156, 2.078, -2.695], [-4.156, 6.233, -2.695], [-4.156, 10.389, -2.695], [0.0, 2.078, -2.695], [0.0, 6.233, -2.695], [-4.156, 4.156, -1.348], [-4.156, 8.311, -1.348], [0.0, 0.0, -1.348], [0.0, 4.156, -1.348], [0.0, 8.311, -1.348], [-6.233, 4.156, 0.0], [-6.233, 8.311, 0.0], [2.078, 8.311, 0.0], [-2.078, 4.156, 0.0], [-2.078, 8.311, 0.0], [-2.078, 10.389, 1.603], [-6.233, 6.233, 1.603], [2.078, 6.233, 1.603], [-2.078, 2.078, 1.603], [-2.078, 6.233, 1.603], [-4.156, 2.078, 3.206], [-4.156, 6.233, 3.206], [-4.156, 10.389, 3.206], [0.0, 2.078, 3.206], [0.0, 6.233, 3.206], [-4.156, 4.156, 4.554], [-4.156, 8.311, 4.554], [0.0, 0.0, 4.554], [0.0, 4.156, 4.554], [0.0, 8.311, 4.554], [-6.197, 4.047, 5.922], [-6.243, 8.283, 5.857], [2.047, 8.465, 5.882], [-2.075, 4.11, 5.955], [-2.075, 8.332, 5.942], [2.103, 6.304, 7.268], [-6.248, 6.179, 7.412], [-2.023, 6.226, 7.502], [-1.926, 10.33, 7.685], [-2.17, 2.109, 7.717], [-4.248, 10.454, 8.93], [0.074, 1.984, 9.067], [-4.144, 6.098, 9.089], [0.133, 6.398, 9.119], [0.03, 10.13, 9.591], [-4.873, 8.39, 10.009], [0.672, 4.106, 10.063], [3.255, 7.419, 10.995], [-5.231, 4.825, 11.026], [0.65, 8.052, 11.155], [-1.082, 6.09, 11.304], [0.573, 1.18, 11.441], [-3.504, 6.783, 11.564], [-1.88, 8.73, 11.874], [-1.89, 1.646, 11.942], [-4.55, 2.67, 11.969], [-6.099, 7.312, 12.023], [-0.361, 3.967, 12.354], [-4.419, 9.508, 12.392], [-2.878, 11.599, 12.703], [-2.917, 4.59, 12.695], [1.379, 6.128, 12.735], [0.439, 8.731, 13.869], [0.452, 1.77, 13.958], [-3.697, 7.352, 14.027], [-2.131, 2.574, 14.313], [-2.056, 9.547, 14.332], [1.996, 3.968, 14.428], [-0.513, 4.641, 14.816], [-4.652, 10.158, 14.826], [-4.657, 3.276, 14.616], [-3.042, 5.26, 15.3], [1.112, 6.704, 15.252], [-7.17, 3.888, 15.293], [-5.608, 6.08, 15.699], [-1.431, 7.481, 15.662], [2.692, 8.845, 15.659], [1.805, 4.585, 16.944], [-2.316, 10.118, 16.882], [-2.338, 3.176, 16.875], [-0.731, 5.354, 17.275], [-4.924, 10.884, 17.266], [-4.893, 3.948, 17.22], [-3.277, 6.028, 17.729], [0.865, 7.422, 17.74], [-7.438, 4.654, 17.712], [-5.806, 6.704, 18.237], [-1.649, 8.076, 18.199], [-1.674, 1.141, 18.207], [-0.106, 3.308, 18.638], [-4.192, 8.854, 18.595], [-0.059, 10.199, 18.537], [-0.876, 5.951, 19.811], [3.168, 7.294, 19.782], [-5.047, 4.539, 19.724], [-3.459, 6.737, 20.18], [0.619, 8.077, 20.254], [-7.675, 5.332, 20.152], [-5.994, 7.272, 20.735], [-1.837, 8.713, 20.858], [-1.86, 1.69, 20.79]]}, "structure_relaxed_in_r2scan": {"lattice_angstrom": [[4.156, 8.311, 0.0], [-8.311, 4.156, 0.0], [-0.063, 1.299, 35.703]], "species": ["Pt", "Pt", "Pt", "Ga", "Ga", "Ga", "Ga", "Ga", "Ga", "Pt", "Pt", "Pt", "Ga", "Ga", "Ga", "Pt", "Pt", "Pt", "In", "In", "In", "In", "In", "In", "As", "As", "As", "As", "As", "Al", "Al", "Al", "Al", "Al", "As", "As", "As", "As", "As", "In", "In", "In", "In", "In", "As", "As", "As", "As", "As", "Al", "Al", "Al", "Al", "Al", "As", "As", "As", "As", "As", "In", "In", "In", "In", "In", "As", "As", "As", "As", "As", "Al", "Al", "Al", "Al", "Al", "As", "As", "As", "As", "As", "In", "In", "In", "In", "In", "As", "As", "As", "As", "As", "Al", "Al", "Al", "Al", "Pt", "Al", "Pt", "Pt", "Ga", "Ga", "Pt", "Ga", "Pt", "Pt", "Ga", "Ga", "Ga", "Ga", "Ga", "Ga", "Pt", "Pt", "Pt", "Ga", "Ga", "Ga", "Pt", "Pt", "Pt", "Ga", "Ga", "Ga", "Ga", "Ga", "Ga", "Pt", "Pt", "Pt", "Ga", "Ga", "Ga", "Pt", "Pt", "Pt", "Ga", "Ga", "Ga", "Ga", "Ga", "Ga", "Pt", "Pt", "Pt", "Ga", "Ga", "Ga"], "cartesian_positions_angstrom": [[-0.216, 9.468, -14.638], [-4.292, 8.142, -14.572], [-0.337, 2.59, -14.514], [-2.77, 3.332, -14.328], [-2.716, 10.185, -14.485], [1.442, 4.954, -14.003], [-3.498, 6.166, -13.001], [0.346, 0.661, -12.97], [0.32, 7.39, -12.553], [-6.314, 6.936, -12.715], [-2.231, 1.124, -12.547], [-2.087, 8.234, -12.273], [-0.428, 10.411, -12.292], [-0.455, 3.767, -12.208], [-4.609, 9.014, -12.166], [-2.928, 10.998, -12.108], [-2.869, 4.011, -11.861], [1.315, 5.349, -11.39], [-5.431, 4.702, -11.41], [2.946, 7.432, -10.944], [-2.074, 6.22, -10.38], [-2.092, 2.168, -10.034], [-6.32, 7.223, -9.978], [-2.106, 9.71, -9.878], [0.151, 6.11, -8.941], [-4.165, 6.313, -8.637], [-4.278, 10.461, -8.578], [0.028, 2.086, -8.517], [0.005, 10.315, -8.438], [-4.194, 4.204, -7.257], [-4.216, 8.345, -7.206], [0.073, -0.011, -7.193], [-0.053, 4.228, -7.303], [0.083, 8.133, -7.323], [-6.203, 4.167, -5.856], [-6.299, 8.32, -5.888], [2.11, 8.294, -5.899], [-2.106, 4.177, -5.918], [-2.049, 8.292, -5.947], [-2.078, 10.389, -4.298], [-6.233, 6.233, -4.298], [2.078, 6.233, -4.298], [-2.078, 2.078, -4.298], [-2.078, 6.233, -4.298], [-4.156, 2.078, -2.695], [-4.156, 6.233, -2.695], [-4.156, 10.389, -2.695], [0.0, 2.078, -2.695], [0.0, 6.233, -2.695], [-4.156, 4.156, -1.348], [-4.156, 8.311, -1.348], [0.0, 0.0, -1.348], [0.0, 4.156, -1.348], [0.0, 8.311, -1.348], [-6.233, 4.156, 0.0], [-6.233, 8.311, 0.0], [2.078, 8.311, 0.0], [-2.078, 4.156, 0.0], [-2.078, 8.311, 0.0], [-2.078, 10.389, 1.603], [-6.233, 6.233, 1.603], [2.078, 6.233, 1.603], [-2.078, 2.078, 1.603], [-2.078, 6.233, 1.603], [-4.156, 2.078, 3.206], [-4.156, 6.233, 3.206], [-4.156, 10.389, 3.206], [0.0, 2.078, 3.206], [0.0, 6.233, 3.206], [-4.156, 4.156, 4.554], [-4.156, 8.311, 4.554], [0.0, 0.0, 4.554], [0.0, 4.156, 4.554], [0.0, 8.311, 4.554], [-6.195, 4.035, 5.92], [-6.243, 8.292, 5.855], [2.045, 8.477, 5.881], [-2.074, 4.11, 5.95], [-2.074, 8.335, 5.942], [2.085, 6.315, 7.279], [-6.221, 6.178, 7.401], [-2.029, 6.221, 7.504], [-1.944, 10.332, 7.707], [-2.153, 2.121, 7.736], [-4.268, 10.48, 8.938], [0.099, 1.971, 9.036], [-4.151, 6.081, 9.073], [0.099, 6.39, 9.115], [0.039, 10.141, 9.575], [-4.85, 8.388, 10.0], [0.658, 4.095, 10.052], [3.25, 7.448, 11.016], [-5.21, 4.828, 11.05], [0.678, 8.069, 11.17], [-1.067, 6.109, 11.331], [0.594, 1.187, 11.43], [-3.484, 6.794, 11.564], [-1.888, 8.736, 11.867], [-1.867, 1.658, 11.93], [-4.557, 2.642, 11.993], [-6.093, 7.321, 11.991], [-0.372, 3.964, 12.357], [-4.437, 9.528, 12.408], [-2.875, 11.596, 12.689], [-2.916, 4.585, 12.687], [1.38, 6.106, 12.718], [0.453, 8.72, 13.835], [0.482, 1.778, 13.937], [-3.719, 7.355, 14.014], [-2.145, 2.576, 14.295], [-2.052, 9.546, 14.301], [2.004, 3.941, 14.422], [-0.5, 4.651, 14.813], [-4.665, 10.177, 14.827], [-4.655, 3.267, 14.638], [-3.013, 5.279, 15.279], [1.111, 6.697, 15.232], [-7.171, 3.908, 15.283], [-5.597, 6.073, 15.719], [-1.415, 7.466, 15.627], [2.699, 8.843, 15.649], [1.805, 4.561, 16.916], [-2.32, 10.108, 16.842], [-2.324, 3.169, 16.849], [-0.72, 5.325, 17.285], [-4.916, 10.881, 17.27], [-4.873, 3.952, 17.206], [-3.254, 6.025, 17.717], [0.885, 7.38, 17.715], [-7.431, 4.624, 17.729], [-5.799, 6.699, 18.265], [-1.618, 8.072, 18.154], [-1.68, 1.139, 18.206], [-0.125, 3.304, 18.675], [-4.181, 8.859, 18.602], [-0.064, 10.2, 18.545], [-0.889, 5.957, 19.813], [3.159, 7.304, 19.774], [-5.03, 4.554, 19.713], [-3.448, 6.756, 20.166], [0.622, 8.063, 20.2], [-7.654, 5.331, 20.165], [-6.04, 7.371, 20.688], [-1.833, 8.723, 20.802], [-1.879, 1.713, 20.75]]}}, {"contact_face": "(10-11)", "contact_strains_percent": [3.1, 2.6], "area_angstrom2": 86.3, "formula": "Al20As40Ga36In23Pt29", "electron_barrier_eV": 0.6, "hole_barrier_eV": 0.76, "interface_energy_J_per_m2": 1.13, "rough_electron_barriers_at_the_semiconductors_upper_and_lower_faces_from_the_field_in_its_middle_eV": [0.74, 0.46], "depth_of_the_deepest_atom_whose_bonding_differs_from_the_bulks_angstrom": 4.7, "k_mesh": [4, 4, 1], "largest_force_eV_per_angstrom": 0.091, "relaxation_settled": true, "thickest_mixed_layer_angstrom": 0.5, "contact_atoms": 65, "contact_atoms_over_3.6_angstrom_from_the_semiconductors": 40, "structure_from_the_learned_potential": {"lattice_angstrom": [[4.156, 8.311, 0.0], [-8.311, 4.156, 0.0], [0.45, 2.597, 36.869]], "species": ["Pt", "Pt", "Pt", "Pt", "Pt", "Pt", "Ga", "Ga", "Ga", "Ga", "Ga", "Ga", "Ga", "Ga", "Ga", "Pt", "Pt", "Pt", "Pt", "As", "Pt", "As", "As", "In", "As", "In", "As", "Al", "Al", "Al", "Al", "Al", "As", "As", "As", "As", "As", "In", "In", "In", "In", "In", "As", "As", "As", "As", "As", "Al", "Al", "Al", "Al", "Al", "As", "As", "As", "As", "As", "In", "In", "In", "In", "In", "As", "As", "As", "As", "As", "Al", "Al", "Al", "Al", "Al", "As", "As", "As", "As", "As", "In", "In", "In", "In", "In", "As", "As", "As", "As", "As", "Al", "Al", "Al", "Al", "Al", "As", "As", "As", "As", "As", "In", "In", "In", "In", "In", "In", "Pt", "Pt", "Pt", "Pt", "Pt", "Pt", "Ga", "Ga", "Ga", "Ga", "Ga", "Ga", "Ga", "Ga", "Ga", "Pt", "Pt", "Pt", "Pt", "Pt", "Pt", "Ga", "Ga", "Ga", "Ga", "Ga", "Ga", "Ga", "Ga", "Ga", "Pt", "Pt", "Pt", "Pt", "Pt", "Pt", "Ga", "Ga", "Ga", "Ga", "Ga", "Ga", "Ga", "Ga", "Ga"], "cartesian_positions_angstrom": [[-0.108, 1.782, -13.1], [-0.292, 8.756, -12.854], [-1.415, 5.983, -12.93], [-4.24, 7.32, -12.798], [-5.652, 4.676, -12.832], [3.0, 7.377, -12.737], [3.153, 5.213, -11.586], [-3.403, 4.993, -11.694], [-5.108, 2.57, -11.585], [-0.841, 3.782, -11.508], [0.742, 6.498, -11.598], [-2.027, 7.804, -11.127], [-6.432, 6.746, -11.447], [-7.65, 4.244, -11.114], [-2.218, 1.163, -11.761], [-3.966, 8.415, -9.621], [1.124, 4.531, -10.055], [0.384, 8.406, -9.957], [-2.948, 2.918, -10.188], [-2.668, 10.475, -9.59], [0.89, 1.835, -9.12], [-0.204, 6.272, -8.747], [-2.768, 5.3, -9.306], [2.698, 6.247, -8.406], [-0.429, 10.496, -8.415], [-1.576, 1.173, -8.565], [-4.983, 6.228, -8.587], [-3.972, 4.274, -7.143], [-4.142, 8.088, -7.159], [0.789, -0.243, -7.873], [0.287, 3.753, -7.601], [-0.034, 8.287, -7.234], [-6.104, 4.131, -5.86], [-6.231, 8.348, -5.904], [2.071, 8.383, -5.971], [-1.808, 4.117, -5.995], [-2.095, 8.286, -5.89], [-2.078, 10.389, -4.298], [-6.233, 6.233, -4.298], [2.078, 6.233, -4.298], [-2.078, 2.078, -4.298], [-2.078, 6.233, -4.298], [-4.156, 2.078, -2.695], [-4.156, 6.233, -2.695], [-4.156, 10.389, -2.695], [0.0, 2.078, -2.695], [0.0, 6.233, -2.695], [-4.156, 4.156, -1.348], [-4.156, 8.311, -1.348], [0.0, 0.0, -1.348], [0.0, 4.156, -1.348], [0.0, 8.311, -1.348], [-6.233, 4.156, 0.0], [-6.233, 8.311, 0.0], [2.078, 8.311, 0.0], [-2.078, 4.156, 0.0], [-2.078, 8.311, 0.0], [-2.078, 10.389, 1.603], [-6.233, 6.233, 1.603], [2.078, 6.233, 1.603], [-2.078, 2.078, 1.603], [-2.078, 6.233, 1.603], [-4.156, 2.078, 3.206], [-4.156, 6.233, 3.206], [-4.156, 10.389, 3.206], [0.0, 2.078, 3.206], [0.0, 6.233, 3.206], [-4.156, 4.156, 4.554], [-4.156, 8.311, 4.554], [0.0, 0.0, 4.554], [0.0, 4.156, 4.554], [0.0, 8.311, 4.554], [-6.24, 4.149, 5.919], [-6.233, 8.307, 5.908], [2.085, 8.296, 5.912], [-2.077, 4.133, 5.89], [-2.082, 8.33, 5.895], [-2.088, 6.23, 7.449], [-2.096, 2.067, 7.506], [-6.288, 6.236, 7.517], [2.138, 6.218, 7.523], [-2.077, 10.384, 7.533], [-0.004, 6.254, 9.032], [-4.159, 6.216, 9.057], [-4.151, 2.077, 9.145], [-0.053, 2.073, 9.161], [-4.114, 10.347, 9.203], [-0.033, 4.231, 10.412], [0.047, 8.272, 10.44], [-4.187, 4.191, 10.441], [-4.105, 8.198, 10.504], [4.124, 8.298, 10.533], [2.05, 4.085, 11.73], [-2.134, 4.289, 11.835], [-1.952, 8.275, 11.861], [2.055, 8.114, 11.914], [-6.26, 4.27, 11.926], [-2.37, 2.037, 13.228], [-1.963, 10.453, 13.469], [-7.118, 6.449, 13.544], [2.448, 5.937, 13.583], [-0.931, 6.509, 13.652], [-4.072, 5.223, 13.78], [0.411, 4.707, 15.146], [-3.856, 2.968, 15.28], [-3.835, 9.931, 15.347], [-5.131, 7.276, 15.329], [-0.804, 1.97, 15.405], [-0.961, 8.733, 15.415], [3.904, 8.033, 16.294], [-1.786, 4.065, 16.333], [-0.233, 6.708, 16.61], [1.296, 9.262, 16.596], [-2.964, 7.778, 16.554], [-1.8, 10.799, 16.661], [-4.532, 5.213, 16.641], [2.424, 5.168, 16.684], [1.217, 2.417, 16.805], [-2.366, 5.832, 18.077], [1.808, 7.262, 18.103], [-6.557, 4.508, 18.137], [0.352, 4.511, 18.171], [-3.818, 3.108, 18.198], [-3.809, 10.105, 18.24], [1.007, 9.371, 19.449], [1.027, 2.535, 19.586], [-3.098, 8.011, 19.402], [-0.289, 6.522, 19.609], [3.809, 8.058, 19.516], [-4.461, 5.16, 19.587], [-1.688, 3.625, 19.563], [2.501, 5.103, 19.668], [-1.682, 10.594, 19.667], [-1.025, 1.688, 21.094], [-5.137, 7.242, 21.024], [-0.993, 8.575, 20.989], [-2.428, 5.892, 21.047], [1.783, 7.292, 21.098], [-6.548, 4.462, 21.05], [-1.801, 3.836, 22.342], [2.418, 5.26, 22.444], [-1.842, 10.773, 22.49], [1.036, 9.461, 22.442], [1.164, 2.289, 22.53], [-3.117, 8.069, 22.374], [-0.295, 6.465, 22.552], [3.894, 7.808, 22.574], [-4.442, 5.054, 22.536]]}, "structure_relaxed_in_r2scan": {"lattice_angstrom": [[4.156, 8.311, 0.0], [-8.311, 4.156, 0.0], [0.405, 2.618, 36.867]], "species": ["Pt", "Pt", "Pt", "Pt", "Pt", "Pt", "Ga", "Ga", "Ga", "Ga", "Ga", "Ga", "Ga", "Ga", "Ga", "Pt", "Pt", "Pt", "Pt", "As", "Pt", "As", "As", "In", "As", "In", "As", "Al", "Al", "Al", "Al", "Al", "As", "As", "As", "As", "As", "In", "In", "In", "In", "In", "As", "As", "As", "As", "As", "Al", "Al", "Al", "Al", "Al", "As", "As", "As", "As", "As", "In", "In", "In", "In", "In", "As", "As", "As", "As", "As", "Al", "Al", "Al", "Al", "Al", "As", "As", "As", "As", "As", "In", "In", "In", "In", "In", "As", "As", "As", "As", "As", "Al", "Al", "Al", "Al", "Al", "As", "As", "As", "As", "As", "In", "In", "In", "In", "In", "In", "Pt", "Pt", "Pt", "Pt", "Pt", "Pt", "Ga", "Ga", "Ga", "Ga", "Ga", "Ga", "Ga", "Ga", "Ga", "Pt", "Pt", "Pt", "Pt", "Pt", "Pt", "Ga", "Ga", "Ga", "Ga", "Ga", "Ga", "Ga", "Ga", "Ga", "Pt", "Pt", "Pt", "Pt", "Pt", "Pt", "Ga", "Ga", "Ga", "Ga", "Ga", "Ga", "Ga", "Ga", "Ga"], "cartesian_positions_angstrom": [[-0.059, 1.75, -13.1], [-0.247, 8.702, -12.796], [-1.424, 5.982, -12.975], [-4.242, 7.314, -12.842], [-5.604, 4.672, -12.776], [3.063, 7.376, -12.745], [3.154, 5.191, -11.606], [-3.359, 4.978, -11.673], [-5.014, 2.534, -11.553], [-0.799, 3.774, -11.548], [0.764, 6.467, -11.642], [-2.019, 7.776, -11.118], [-6.354, 6.75, -11.405], [-7.615, 4.207, -11.095], [-2.176, 1.116, -11.721], [-3.949, 8.436, -9.627], [1.119, 4.554, -10.086], [0.499, 8.254, -9.897], [-2.823, 2.898, -10.194], [-2.598, 10.489, -9.587], [0.858, 1.88, -9.133], [-0.299, 6.211, -8.678], [-2.714, 5.285, -9.3], [2.717, 6.389, -8.606], [-0.325, 10.52, -8.43], [-1.566, 1.163, -8.424], [-4.967, 6.215, -8.618], [-4.001, 4.303, -7.125], [-4.213, 8.118, -7.185], [0.85, -0.228, -7.942], [0.272, 3.795, -7.602], [-0.117, 8.294, -7.23], [-6.126, 4.136, -5.864], [-6.265, 8.333, -5.896], [1.941, 8.366, -5.921], [-1.832, 4.133, -5.984], [-2.168, 8.297, -5.901], [-2.078, 10.389, -4.298], [-6.233, 6.233, -4.298], [2.078, 6.233, -4.298], [-2.078, 2.078, -4.298], [-2.078, 6.233, -4.298], [-4.156, 2.078, -2.695], [-4.156, 6.233, -2.695], [-4.156, 10.389, -2.695], [0.0, 2.078, -2.695], [0.0, 6.233, -2.695], [-4.156, 4.156, -1.348], [-4.156, 8.311, -1.348], [0.0, 0.0, -1.348], [0.0, 4.156, -1.348], [0.0, 8.311, -1.348], [-6.233, 4.156, 0.0], [-6.233, 8.311, 0.0], [2.078, 8.311, 0.0], [-2.078, 4.156, 0.0], [-2.078, 8.311, 0.0], [-2.078, 10.389, 1.603], [-6.233, 6.233, 1.603], [2.078, 6.233, 1.603], [-2.078, 2.078, 1.603], [-2.078, 6.233, 1.603], [-4.156, 2.078, 3.206], [-4.156, 6.233, 3.206], [-4.156, 10.389, 3.206], [0.0, 2.078, 3.206], [0.0, 6.233, 3.206], [-4.156, 4.156, 4.554], [-4.156, 8.311, 4.554], [0.0, 0.0, 4.554], [0.0, 4.156, 4.554], [0.0, 8.311, 4.554], [-6.236, 4.151, 5.913], [-6.232, 8.311, 5.904], [2.086, 8.301, 5.906], [-2.076, 4.14, 5.887], [-2.08, 8.334, 5.892], [-2.076, 6.236, 7.453], [-2.084, 2.073, 7.508], [-6.274, 6.237, 7.518], [2.145, 6.223, 7.526], [-2.069, 10.39, 7.539], [0.007, 6.273, 9.023], [-4.15, 6.228, 9.045], [-4.139, 2.084, 9.135], [-0.037, 2.072, 9.143], [-4.11, 10.359, 9.194], [-0.012, 4.234, 10.381], [0.057, 8.287, 10.449], [-4.169, 4.201, 10.431], [-4.093, 8.211, 10.502], [4.125, 8.311, 10.534], [2.061, 4.113, 11.692], [-2.096, 4.33, 11.788], [-1.946, 8.284, 11.867], [2.062, 8.142, 11.922], [-6.24, 4.278, 11.907], [-2.341, 2.11, 13.203], [-1.927, 10.463, 13.471], [-7.127, 6.495, 13.524], [2.429, 5.936, 13.584], [-1.017, 6.475, 13.663], [-4.137, 5.232, 13.78], [0.379, 4.714, 15.188], [-3.887, 2.975, 15.258], [-3.832, 9.956, 15.332], [-5.145, 7.276, 15.357], [-0.81, 1.939, 15.404], [-0.976, 8.711, 15.481], [3.872, 8.017, 16.304], [-1.822, 4.032, 16.349], [-0.236, 6.698, 16.636], [1.284, 9.274, 16.592], [-2.996, 7.779, 16.584], [-1.811, 10.818, 16.637], [-4.536, 5.206, 16.652], [2.434, 5.166, 16.678], [1.206, 2.397, 16.786], [-2.376, 5.829, 18.102], [1.841, 7.26, 18.074], [-6.552, 4.488, 18.136], [0.34, 4.462, 18.156], [-3.798, 3.087, 18.165], [-3.812, 10.082, 18.247], [1.012, 9.348, 19.429], [1.02, 2.503, 19.586], [-3.09, 8.005, 19.41], [-0.277, 6.489, 19.591], [3.824, 8.033, 19.536], [-4.444, 5.114, 19.605], [-1.693, 3.608, 19.552], [2.49, 5.097, 19.645], [-1.682, 10.599, 19.647], [-1.048, 1.678, 21.096], [-5.138, 7.244, 21.022], [-0.985, 8.557, 20.935], [-2.432, 5.883, 21.098], [1.761, 7.267, 21.089], [-6.529, 4.476, 21.06], [-1.788, 3.812, 22.353], [2.409, 5.236, 22.438], [-1.847, 10.797, 22.519], [0.987, 9.469, 22.401], [1.194, 2.281, 22.536], [-3.122, 8.078, 22.361], [-0.293, 6.476, 22.553], [3.876, 7.829, 22.548], [-4.439, 5.065, 22.584]]}}], "notes_on_the_results": {"notes": ["in 1 of its 3 cells the two crystals have mixed, so the interface isn't abrupt: the barrier there is that of the mixed layer found, and not of the contact's own crystal and face, and the interface energy includes the heat of that reaction, as far as this thin cell and short search let it go", "the search could add or remove atoms at the chemical potentials given, as if from a reservoir, and the interface energy includes what that gained; had the two crystals been their only source, with pure elements left over or the alloy's proportions shifted, the same cells would give 1.34 J/m², or less if those elements reacted in turn", "along (001) this ordered alloy is a stack of pure planes, and the search tried only three of each face's four endings, so which parent compound's layer meets the contact, and a surplus of up to a plane, may come from that limit or from only a slight preference"]}, "run_times": ["structure search with the learned potential PET-MAD, 6 runs (145 to 211 atoms): 744 to 1,385 s each on 16 vCPUs (AMD EPYC).", "r²SCAN relaxation in our DFT code (211 atoms): 195 s on 60 vCPUs (AMD EPYC).", "r²SCAN single point in our DFT code (211 atoms): 993 s on 60 vCPUs (Intel Xeon).", "r²SCAN relaxation in our DFT code, 2 runs (145 to 148 atoms): 206 to 401 s each on 16 vCPUs (Intel Xeon).", "r²SCAN single point in our DFT code, 2 runs (145 to 148 atoms): 136 to 190 s each on 60 vCPUs (AMD EPYC, Intel Xeon)."]}